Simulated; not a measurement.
{"formula": "Ba4GaBi4", "space_group": "P4_2/nmc", "property": "plasma frequency and Fermi velocity", "method": {"name": "r²SCAN+rVV10", "program": "The DFT code and BoltzTraP2 26.3.1", "known_error": "In our tests on 28 metals, its plasma frequencies missed the measured ones by 13% in the median and were mostly too high, most of all in the magnets Fe and FeSn, at 1.7 and 2.6 times the measured."}, "notes": ["BoltzTraP2 interpolated the bands from 90 irreducible k-points. The sums over the Fermi surface are at 300 K, without spin–orbit coupling. The plasma frequency is Drude's, unscreened. All electrons are taken to have one mean free path λ, which isn't calculated. Correlations that make electrons heavier are left out."], "structure": {"origin_choice": 2, "cell": {"a": 10.095, "c": 7.262}, "sites": [["Ba", "8g", 0.25, 0.0117, 0.5474], ["Ga", "2a", 0.75, 0.25, 0.75], ["Bi", "8g", 0.25, 0.5158, 0.0424]], "relaxed_in": "r²SCAN+rVV10", "starting_structure": "a calculated one from the Alexandria database"}, "values": {"plasma_frequency_eV": 1.84, "rms_fermi_velocity_1e5_m_per_s": 3.21, "resistivity_times_mean_free_path_1e-16_ohm_m2": 48.3, "lowest_plasma_frequency_eV": 1.77, "highest_plasma_frequency_eV": 1.87, "resistivity_times_mean_free_path_along_best_axis_1e-16_ohm_m2": 46.5, "resistivity_times_mean_free_path_along_worst_axis_1e-16_ohm_m2": 52.5}, "ground_state": {"method": "r²SCAN+rVV10", "program": "dft", "energy_above_hull_meV_per_atom": 39, "magnetic_order": "none"}, "notes_on_the_results": {"notes": ["The plasma frequency is 1.87 eV in the ab plane and 1.77 along c, with a root mean square of 1.84. On their own k-mesh, these sums have 0.52 states per eV and atom at the Fermi level.", "The resistivity times λ is 46.5 × 10⁻¹⁶ Ω m² in the ab plane and 52.5 along c, with a harmonic mean of 48.3.", "The remaining notes are on the crystal's structure and ground state.", "Spin–orbit coupling takes the ground state's density of states at the Fermi level from 0.52 to 0.39 per eV per atom."]}, "run_times": {"this_property": ["r²SCAN+rVV10 single point with band energies, 5 runs (18 atoms, 72 k-points): from 23 s (bands at 24 k-points) to 73 s (bands at 320 k-points) on 16 vCPUs, summing to 3.8 min.", "BoltzTraP2, band interpolation and Boltzmann transport, 3 runs (18 atoms, 10 bands): from 2 s (24 irreducible k-points) to 3 s (42 irreducible k-points) on 4 vCPUs (AMD EPYC), summing to 7 s.", "Together these used 61 vCPU-minutes."]}}